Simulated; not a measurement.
{"formula": "BaHo2CuO5", "space_group": "Pnma", "property": "relaxed structure and ground state", "method": {"name": "PBEsol", "program": "our DFT code", "in_general": "The crystal is relaxed with density functional theory in our DFT code, a plane-wave PAW code, using PBEsol, a GGA functional, with spin. DFT starts from a learned potential's guess (PET-MAD or PET-OMat) where that lies near the starting structure, and from the starting structure too where the guess goes far. A few collinear magnetic orders are tried wherever a moment survives, and the relaxation keeps the starting symmetry unless such an order lowers it. All this is at 0 K, for perfectly ordered crystals, without zero-point energy, spin–orbit coupling, a Hubbard U or long-range dispersion forces.", "caveats": ["Holding 4f in the core can leave false steps in formation energy against La and Lu, which keep it in the valence. We haven't measured them in PBEsol. A frozen 4f shell overstates the lanthanides' contraction. In our r²SCAN tests against measured cells, insulators' volumes were typically 2% too large with Pr or Nd and 1 to 2% too small with Dy to Tm, against 0.5% too large with Y, La or Lu.", "Our PAW files hold the 4f electrons of Ho in the core, as those of a trivalent ion, so its 4f moments and levels are left out unless a method treats that shell by name."]}, "notes": ["Ho is calculated as trivalent, with its 4f electrons held in the core, so their moment and levels are left out. Its PAW file is pslibrary's, regenerated by Quantum ESPRESSO 7.5's atomic code with an added f projector that was set by agreement with VASP.", "Holding 4f in the core can leave false steps in formation energy against La and Lu, which keep it in the valence. We haven't measured them in PBEsol. A frozen 4f shell overstates the lanthanides' contraction. In our r²SCAN tests against measured cells, insulators' volumes were typically 2% too large with Pr or Nd and 1 to 2% too small with Dy to Tm, against 0.5% too large with Y, La or Lu."], "structure": {"cell": {"a": 12.025, "b": 5.598, "c": 7.063}, "sites": [["Ba", "4c", 0.0952, 0.25, 0.0691], ["Ho", "4c", 0.212, 0.25, 0.6148], ["Ho", "4c", 0.4255, 0.25, 0.8977], ["Cu", "4c", 0.3395, 0.25, 0.2845], ["O", "4c", 0.3999, 0.25, 0.5819], ["O", "8d", 0.0669, 0.5057, 0.6642], ["O", "8d", 0.2273, 0.0034, 0.3561]], "relaxed_in": "PBEsol", "starting_structure": "a measured one from the Crystallography Open Database", "before_relaxation": {"space_group": "Pnma", "cell": {"a": 12.182, "b": 5.663, "c": 7.134}, "sites": [["Ba", "4c", 0.0952, 0.25, 0.0696], ["Ho", "4c", 0.2116, 0.25, 0.6162], ["Ho", "4c", 0.426, 0.25, 0.8957], ["Cu", "4c", 0.3405, 0.25, 0.287], ["O", "4c", 0.3996, 0.25, 0.5806], ["O", "8d", 0.0672, 0.5073, 0.666], ["O", "8d", 0.2278, 0.004, 0.3562]]}}, "values": {"volume_Å3_per_atom": 13.21, "density_g_per_cm3": 8.53, "formation_energy_eV_per_atom": -2.817, "band_gap_eV": 0.76, "least_direct_gap_eV": 0.77, "magnetic_order_without_4f_moments": "antiferromagnetic", "net_spin_moment_without_4f_moments_μB_per_formula_unit": 0.0, "largest_atomic_spin_moment_without_4f_moments_μB": 0.53}, "measured": ["Measured at an unlisted temperature: a = 12.182 Å, b = 5.663 Å and c = 7.134 Å (Salinas-Sanchez et al., Journal of Solid State Chemistry, 1992; COD 1006052). The relaxed volume is 3.4% smaller. In the measured cell, the relaxed fractional coordinates put every atom within 0.03 Å of its measured place."], "notes_on_the_results": {"notes": ["Relaxed BaHo₂CuO₅: space group Pnma, 36 atoms in the primitive cell, 13.21 Å³ per atom, 8.53 g/cm³", "Neighbours: Ba has 11 O at 2.58 to 3.22 Å. Ho1 has 7 O at 2.27 to 2.33 Å. Ho2 has 7 O at 2.25 to 2.34 Å and 1 Cu at 2.92 Å. Cu has 5 O (2 at 1.96, 2 at 2.00 and 1 at 2.22 Å) and 2 Ho at 2.79 and 2.92 Å [CuO₅ square pyramid]. O1 has 1 Cu at 2.22 Å, 2 Ho at 2.25 and 2.27 Å and 3 Ba (1 at 2.58 and 2 at 2.80 Å). O2 and O3 have 1 Cu at 1.96 to 2.00 Å, 3 Ho at 2.27 to 2.34 Å and 2 Ba at 2.92 to 3.22 Å. The shortest Ba–Cu distance is 3.24 Å, Ho–Ho 3.25 Å, Ba–Ho 3.50 Å and Ba–Ba 3.75 Å.", "Formation energy: −2.817 eV per atom, from bcc Ba (space group Im-3m), hcp Ho (space group P6_3/mmc), fcc Cu (space group Fm-3m) and O₂ molecules.", "Magnetism: antiferromagnetic, with no net moment. Spins are opposed in half of the Cu–Cu pairs at 4.99 Å and in all at 5.60 Å. The spins form alternating (011) layers, 4.4 Å apart. The moments within atomic spheres, whose radii are about 0.4 of each atom's shortest bond and so grow with it, are Cu ±0.53, O2 ±0.09, O3 ±0.09 μB. Ho's 4f moment is left out, since its 4f electrons are held in the core.", "This is the lowest state found from 14 collinear starts. On the structure relaxed from parallel spins, rougher runs with fewer k-points give the states these energies in meV per Cu, by the share of Cu–Cu pairs that are opposed: this order (half at 4.99 Å, half at 5.66 Å, none at 6.03 Å and all at 7.06 Å), −25; half at 4.99 Å, half at 5.66 Å, none at 6.03 Å and none at 7.06 Å, −24; none at 4.99 Å, all at 5.66 Å, all at 6.03 Å and none at 7.06 Å, −21; all at 4.99 Å, none at 5.66 Å, all at 6.03 Å and none at 7.06 Å, −17.5; parallel, 0. With the full k-points, and relaxed only where that promised a gain, this state lies 24 meV per Cu below parallel spins. Relaxing this order promised next to no gain, so its structure is the one to which the parallel start relaxed. The list leaves out further states, from −16.5 up. In the list, the state at 0 is a metal.", "Band gap (PBEsol): 0.76 eV, indirect. The least direct gap is 0.77 eV. That is in the zone of the magnetic cell, which is twice as large as the crystal's primitive cell and folds its bands."]}, "run_times": {"this_calculation": ["The learned potential PET-OMat, first guess at the structure, which DFT may not use (36 atoms): 11 s on 4 vCPUs (AMD EPYC).", "Our DFT code, PBEsol single point, 2 runs (36 atoms): 37 s (48 k-points, light settings) and 1.9 min (24 k-points, spin-polarised) on 4 vCPUs (Intel Xeon).", "Our DFT code, PBEsol single point, 20 runs (spin-polarised): from 13 s (36 atoms, 48 k-points, light settings) to 16 min (72 atoms, 108 k-points) on 16 vCPUs, summing to 28 min.", "Our DFT code, PBEsol relaxation (36 atoms, 80 k-points, spin-polarised, 7 steps): 4.9 min on 16 vCPUs (Intel Xeon).", "Our DFT code, PBEsol single point with band energies, 3 runs (72 atoms, 108 k-points, spin-polarised): from 5.8 min (bands at 10 k-points) to 12 min (bands at 47 k-points) on 16 vCPUs (AMD EPYC), summing to 25 min.", "Together these used 16 vCPU-hours."]}}